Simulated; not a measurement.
{"formula": "Ag5Zn7", "space_group": "C2/m", "property": "electric field gradients and quadrupole couplings", "method": {"name": "r²SCAN", "program": "dft", "known_error": "In our tests on 74 crystals, 83 quadrupole couplings of various elements lay typically 10% from the measured ones, and within 25% four times in five, though small ones can be far off."}, "notes": ["The gradients are for atoms at rest. Vzz is the tensor's principal value of largest size. A coupling is the size of eQVzz/h, for the isotope's tabulated quadrupole moment Q (Stone, IAEA, INDC(NDS)-0833, 2021). A site's number counts its element's sites in the structure's order."], "caution": "Some of these results are doubtful; see the notes after them.", "values": {"sites": {"Ag1": {"Vzz_1e21_V_per_m2": 2.31, "asymmetry": 0.33}, "Ag2": {"Vzz_1e21_V_per_m2": null}, "Ag3": {"Vzz_1e21_V_per_m2": 1.73, "asymmetry": 0.09}, "Zn1": {"Vzz_1e21_V_per_m2": -1.84, "asymmetry": 0.03, "Vzz_axis": "at 32° to its shortest bond (to Ag)", "isotope": "67Zn", "quadrupole_coupling_size_MHz": 5.44, "highest_NQR_line_MHz": 1.63}, "Zn2": {"Vzz_1e21_V_per_m2": 1.34, "asymmetry": 0.87, "Vzz_axis": "along b (towards a neighbouring Zn)", "isotope": "67Zn", "quadrupole_coupling_size_MHz": 3.96, "highest_NQR_line_MHz": 1.07}, "Zn3": {"Vzz_1e21_V_per_m2": -1.4, "asymmetry": 0.61, "Vzz_axis": "at 26° to its shortest bond (to Ag)", "isotope": "67Zn", "quadrupole_coupling_size_MHz": 4.13, "highest_NQR_line_MHz": 1.17}, "Zn4": {"Vzz_1e21_V_per_m2": -0.94, "asymmetry": 0.04, "Vzz_axis": "at 37° to its shortest bond (to Ag)", "isotope": "67Zn", "quadrupole_coupling_size_MHz": 2.77, "highest_NQR_line_MHz": 0.83}}}, "structure": {"cell": {"a": 14.259, "b": 2.879, "c": 10.226, "beta": 118.32}, "sites": [["Ag", "2a", 0, 0, 0], ["Ag", "4i", 0.1599, 0, 0.4909], ["Ag", "4i", 0.2992, 0, 0.2425], ["Zn", "2d", 0, 0.5, 0.5], ["Zn", "4i", 0.033, 0, 0.7519], ["Zn", "4i", 0.3352, 0, 0.004], ["Zn", "4i", 0.3642, 0, 0.7499]], "relaxed_in": "r²SCAN", "starting_structure": "a calculated one from the Alexandria database"}, "ground_state": {"method": "r²SCAN", "program": "dft", "energy_above_hull_meV_per_atom": 29, "magnetic_order": "none"}, "notes_on_the_results": {"notes": ["In 10²¹ V/m², Vzz comes out as +1.47 (asymmetry 0.44) at Ag2. That isn't given as a value, since it changes much with the k-points.", "At Zn2, a coarser mesh of k-points changes the gradient by 9%.", "At Zn3, a coarser mesh of k-points changes the gradient by 11%.", "At Zn4, a coarser mesh of k-points changes the gradient by 10%.", "At Ag1 and Ag3, a coarser mesh of k-points may change the gradient by up to a quarter, or by 0.04 × 10²¹ V/m² where it is small.", "Where the asymmetry is near 1, Vzz's sign and axis say little."]}, "run_times": {"this_property": ["r²SCAN single point with electric field gradients, 2 runs (12 atoms): 13 s (480 k-points) and 33 s (1,152 k-points) on 16 vCPUs (AMD EPYC)."]}}